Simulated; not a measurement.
{"formula": "MnSn2F6", "space_group": "C2/c", "property": "relaxed structure and formation energy", "method": {"name": "r²SCAN+U+rVV10 (U = 1.7 eV on Mn)", "program": "dft", "known_error": "On oxides and halides with a U in our tests, it missed measured formation enthalpies by 0.03 eV per atom and volumes by 2% on average; but in 131 F-rich crystals, r²SCAN+rVV10, mostly without a U, made every volume smaller than the measured one, by 6% on average. Its competing phases and elements may have used any of our builds. Put on one zero, their energies agreed within 0.13 meV per atom in nine of ten, but about one magnetic run in fifty ended in another state."}, "notes": ["A learned potential took the relaxation's first steps, and DFT finished it. No distortion of lower symmetry was looked for, except any that an order of spins or orbitals brings, so the crystal may be unstable against one.", "The values with spin–orbit coupling rest on a further run, with no atom moved and the spins started along c. All the others leave it out.", "The hull is built from a list of measured and predicted phases of these elements, in the same method. Most of those were relaxed by a learned potential and then loosely by DFT, which in a few left the potential's cell as it was.", "The energies of the metals with a U, and of O₂, F₂ and Cl₂, each have a shift that is fitted to measured formation enthalpies.", "In our tests on fluorides of Cr and Co, the method favoured the metal's higher valence by about 0.2 eV per metal atom, which bears on the energy above the hull.", "A label such as F1 counts that element's sites, in the structure's order.", "The formation energy is relative to Mn's fitted energy, grey Sn and F₂'s fitted energy.", "Our list of phases has no other structure of this formula, so none was compared.", "In our tests on five chlorides and bromides, the gap in r²SCAN with a U was up to 1.5 eV too narrow. We have tested no fluoride, whose gap may be several eV too narrow.", "r²SCAN+U+rVV10 can choose the wrong magnetic order, or give one to a crystal that really has none."], "caution": "Some of these results are doubtful; see the notes after them.", "structure": {"cell": {"a": 9.199, "b": 13.204, "c": 5.283, "beta": 100.57}, "sites": [["Mn", "4e", 0, 0.0842, 0.25], ["Sn", "8f", 0.1829, 0.3986, 0.0384], ["F", "8f", 0.1206, 0.4336, 0.6398], ["F", "8f", 0.1267, 0.1794, 0.0767], ["F", "8f", 0.1441, 0.0172, 0.5661]], "relaxed_in": "r²SCAN+U+rVV10 (U = 1.7 eV on Mn)", "before_relaxation": {"source": "a calculated one from the Alexandria database", "space_group": "C2/c", "cell": {"a": 9.45, "b": 12.671, "c": 5.339, "beta": 100.86}, "sites": [["Mn", "4e", 0, 0.086, 0.25], ["Sn", "8f", 0.1778, 0.3947, 0.0281], ["F", "8f", 0.1111, 0.4187, 0.6151], ["F", "8f", 0.1269, 0.1914, 0.0838], ["F", "8f", 0.141, 0.0234, 0.5822]]}}, "values": {"formation_energy_eV_per_atom": -2.512, "energy_above_hull_meV_per_atom": 87, "band_gap_eV": 3.6, "gap_is_direct": false, "least_direct_gap_eV": 3.76, "density_g_per_cm3": 4.28, "volume_Å3_per_atom": 17.52, "magnetic_order": "ferromagnetic", "kind_of_order_is_decided_in_this_method": false, "net_moment_μB_per_formula_unit": 5.0, "formation_energy_with_spin_orbit_eV_per_atom": -2.504, "band_gap_with_spin_orbit_eV": 3.58, "dimensions_of_bonding": 1, "is_polar": false, "nearest_neighbours_Å": {"Mn–F": 2.04, "Sn–F": 2.13}, "neighbours": {"Mn": "6 F (2 at 2.04, 2 at 2.13 and 2 at 2.23 Å)", "Sn": "6 F at 2.13 to 2.82 Å [1 more F at 2.95 Å]", "F1": "3 Sn (1 at 2.13, 1 at 2.37 and 1 at 2.82 Å, the nearest two 113° apart)", "F2": "1 Mn at 2.04 Å and 1 Sn at 2.21 Å (Mn–F–Sn 112°)", "F3": "2 Mn at 2.13 and 2.23 Å and 2 Sn at 2.37 and 2.63 Å"}, "shortest_distances_of_other_pairs_Å": {"Mn–Mn": 3.45, "Mn–Sn": 3.54, "Sn–Sn": 3.76}, "lowest_mixture_of_other_formulas": [{"formula": "SnF2", "space_group": "Pbcn", "share_of_atoms": 0.667, "formation_energy_eV_per_atom": -2.426, "structure_is_from": "our own calculations"}, {"formula": "MnF2", "space_group": "Pbcn", "share_of_atoms": 0.333, "formation_energy_eV_per_atom": -2.944, "structure_is_from": "the Materials Project"}], "energy_above_that_mixture_meV_per_atom": 87}, "notes_on_the_results": {"notes": ["Another state ties with parallel spins, which are shown by convention.", "The lowest orders that were compared lie within 1 meV per magnetic atom of each other, so in this method the crystal would order only below about 10 K, if at all, unless other pairs of spins couple more strongly.", "Through its 6 F, Mn shares edges with 2 Mn and 4 Sn, and corners with 2 Sn. Through its 6 F, Sn shares edges with 2 Mn and 4 Sn, and a corner with 1 Mn.", "The strongest bonds, judged by their lengths, form chains, and the shortest contact between those is F–F at 2.69 Å.", "The SnF₂ in the mixture lies 5 meV per atom below a measured form, which is in space group C2/c (COD 1523455).", "The MnF₂ in the mixture lies 3 meV per atom below its usual form, which is in space group P4_2/mnm (COD 9007535).", "The magnetic order is undecided, since the lowest states are too close to rank with confidence.", "The gap depends on the order: in r²SCAN+U+rVV10 and on the same k-points, another state, with opposed spins and no net moment, has a gap that is 0.15 eV wider.", "Occupations of the d shells' natural orbitals, out of 1 for each spin, with U = 1.7 eV on Mn: Mn, majority 1.00 × 3, 0.99 × 2 and minority 0.07, 0.06, 0.03, 0.02 × 2.", "The band gap is indirect, from Γ to the zone-boundary point k = (0, 1, 0). Both edges of the gap belong to the majority spin. The least direct gap within one spin lies at the zone-boundary point k = (0, 1, 0). Here k is in the reciprocal axes of the conventional cell."]}, "run_times": {"relaxation_and_ground_state": ["The learned potential PET-OMat, first guess at the structure, which DFT may not use (18 atoms): 13 s on 4 vCPUs (AMD EPYC).", "r²SCAN+U+rVV10 single point, 13 runs (spin-polarised): from 7 s (18 atoms, 30 k-points) to 13 s (36 atoms, 20 k-points, light settings) on 16 vCPUs (AMD EPYC), summing to 2.2 min.", "r²SCAN+U+rVV10 relaxation, 3 runs (spin-polarised): from 21 s (18 atoms, 128 k-points, 2 steps) to 30 s (36 atoms, 64 k-points, 2 steps) on 16 vCPUs (AMD EPYC), summing to 80 s.", "r²SCAN+U+rVV10 single point with band energies, 4 runs (18 atoms, spin-polarised): from 9 s (24 k-points, bands at 13 k-points) to 30 s (128 k-points, bands at 90 k-points) on 16 vCPUs (AMD EPYC), summing to 77 s.", "r²SCAN+U+rVV10+SOC single point with band energies (18 atoms, 24 k-points, bands at 13 k-points): 22 s on 16 vCPUs (AMD EPYC).", "Together these used 85 vCPU-minutes."]}}